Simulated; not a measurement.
{"material": "Fm-3m TaN(100) on I4/m Hf₅Te₄(110)", "family": "joints between two conductors", "design": {"substrate": "Hf5Te4", "film": "TaN Fm-3m", "fit": 1}, "method": "One abrupt interface between two stoichiometric slabs in vacuum, at 0 K, with the film strained to the substrate. Indices are on the axes of each space group's standard setting. Each crystal was relaxed beforehand in r²SCAN+rVV10 in VASP. The learned potential PET-MAD ranked its faces and endings, and with D3 chose the arrangement, and but for magnetic metals and some other magnets set the film's thinning and inner displacements and each slab's far face, which DFT holds as they are. r²SCAN+rVV10 in our DFT code (PAW, 480 eV, dipole correction) relaxed up to 6 Å on each side of the interface, and the same atoms of each slab alone, for up to three pairs of endings. The values are those of the pair with the highest work of separation less the cost of its two cuts, which is the potential's less what the bare slabs gain in DFT.", "check_against_measurements": {"summary": "The works were compared with published values for 30 pairs. The 6 pairs of solid elements, whose values rest on estimated surface energies, were 0.27 J/m² off (root mean square), but the 24 of a metal on a carbide, nitride or boride, mostly measured as liquid drops and then raised by 28% (the median by which the solid metals' calculated surface energies exceed their liquids' measured surface tensions), were 1.3 J/m² too high on average, and their differences hardly beat predicting none (1.15 against 1.26 J/m²). The work functions of 41 faces, nearly all of elements, were 0.31 eV off, and 0.11 eV too low on average. Works between other compounds, and the distance, are unchecked. About a fifth of the library was added after this comparison: most of its magnets, ordered alloys and semimetals, every crystal of over 24 atoms, and those with Pr, Nd or a noble gas.", "properties": {"work of separation": {"bar": "missed, with an error in a change of 1.18 J/m², against a bar of 0.45 and 1.44 for predicting no change", "least_change_taken_as_resolved": "1.45 J/m²"}, "contact potential": {"bar": "missed, with an error in a change of 0.41 eV, against a bar of 0.30 and 0.82 for predicting no change", "least_change_taken_as_resolved": "0.45 eV"}}}, "warnings": ["Nothing tests whether the two crystals would react, or whether this interface could be grown. Other faces, endings or oxygen contents can give very different values."], "substrate": {"formula": "Hf5Te4", "space_group": "I4/m", "lattice_lengths_A": [10.664, 10.664, 3.773], "face": "(110)", "cells_in_the_ending": 1, "outer_planes_before_relaxing": "HfTe, Te at 0.8 Å, Hf at 2.1 Å, Hf at 2.5 Å", "bare_work_function_eV": 3.52}, "film": {"formula": "TaN", "space_group": "Fm-3m", "lattice_lengths_A": [4.389, 4.389, 4.389], "face": "(100)", "cells_in_the_ending": 1, "outer_planes_before_relaxing": "TaN, TaN at 2.2 Å", "note": "The lattice lengths are the unstrained crystal's, and the bare levels the strained film's.", "bare_work_function_eV": 3.02}, "fit": "9 cells of TaN(100) on 3 of Hf₅Te₄(110), with [02-1] along [1-13], in 85.4 Å² and 162 atoms; the film is strained by +2.7% and −4.1% in the plane and +0.7% along its normal", "values": {"work_of_separation_J_per_m2": 1.42, "shortest_distance_across_A": 2.15, "contact_potential_eV": -0.5}, "standard_errors": {}, "definitions": {"work_of_separation_J_per_m2": "The energy to part the interface into two relaxed slabs, with the film still strained.", "shortest_distance_across_A": "The shortest distance between an atom of the substrate and one of the film.", "contact_potential_eV": "The film's work function less the substrate's, on the bare faces that join."}, "search": ["the learned potential PET-MAD, with D3's dispersion, relaxed 32 placings, and has a work of separation of 1.26 J/m² for this one", "Hf₅Te₄ ends, before relaxing and in one cell of its face, in HfTe, Te at 0.8 Å, Hf at 2.1 Å, Hf at 2.5 Å", "TaN ends, before relaxing and in one cell of its face, in TaN, TaN at 2.2 Å"], "other_endings": [], "bonding": "shortest distance across 2.15 Å (N–Hf, the film's atom first); contacts within 1.17 times their covalent radii and 0.7 Å of both atoms' shortest: N–Hf 3.5 per nm² at 2.15–2.41 Å, Ta–Hf 1.2 per nm² at 2.99 Å, Ta–Te 8.2 per nm² at 3.12–3.58 Å", "structure": {"cell_A": [[5.66, 7.541, 0.0], [-5.66, 7.541, 0.0], [0.0, 0.0, 40.32]], "symbols": "Te Hf Te Hf Hf Hf Te Hf Te Te Hf Te Hf Hf Hf Te Hf Te Te Hf Te Hf Hf Hf Te Hf Te Te Hf Te Hf Hf Hf Te Hf Te Te Hf Te Hf Hf Hf Te Hf Te Te Hf Te Hf Hf Hf Te Hf Te Ta N Ta N Ta N Ta N Ta N Ta N Ta N Ta N Ta N Ta N Ta N Ta N Ta N Ta N Ta N Ta N Ta N Ta N Ta N Ta N Ta N Ta N Ta N Ta N Ta N Ta N Ta N Ta N Ta N Ta N Ta N Ta N Ta N Ta N Ta N Ta N Ta N Ta N Ta N Ta N Ta N Ta N Ta N Ta N Ta N Ta N Ta N Ta N Ta N Ta N Ta N Ta N Ta N Ta N", "substrate_atoms": 54, "positions_from_the_learned_potential_A": [[-0.0, 13.38, 6.87], [-0.0, 7.97, 7.29], [1.89, 10.1, 7.59], [-3.77, 5.09, 8.97], [-1.89, 7.53, 9.48], [0.0, 9.97, 9.84], [0.0, 12.54, 11.19], [-3.77, 7.1, 11.86], [1.89, 9.3, 11.97], [-3.77, 5.78, 14.44], [1.89, 7.98, 14.54], [0.01, 10.09, 15.12], [0.02, 12.67, 16.55], [0.0, 7.55, 16.96], [1.9, 10.04, 17.3], [-3.73, 5.06, 18.83], [0.03, 14.7, 19.63], [0.0, 9.37, 19.38], [1.89, 5.84, 6.87], [-3.78, 7.97, 7.29], [-1.89, 10.1, 7.59], [3.77, 5.09, 8.97], [-0.0, 15.07, 9.48], [-3.77, 9.97, 9.84], [1.89, 5.0, 11.19], [3.77, 7.1, 11.86], [-1.89, 9.3, 11.97], [3.77, 5.78, 14.44], [-1.89, 7.98, 14.54], [1.88, 2.55, 15.14], [1.91, 5.12, 16.54], [-3.76, 7.55, 16.96], [-1.86, 10.03, 17.3], [-1.84, 12.58, 18.79], [1.82, 7.02, 19.57], [-3.75, 9.35, 19.33], [-1.89, 5.84, 6.87], [3.77, 7.97, 7.29], [-0.0, 2.56, 7.59], [-0.0, 5.09, 8.97], [1.88, 7.53, 9.48], [3.77, 9.97, 9.84], [-1.89, 5.0, 11.19], [0.0, 7.1, 11.86], [-0.0, 1.76, 11.97], [0.0, 5.78, 14.44], [0.0, 0.44, 14.54], [-1.89, 2.54, 15.11], [-1.92, 5.11, 16.53], [3.77, 7.53, 16.98], [-0.02, 2.43, 17.31], [-0.03, 5.0, 18.71], [-1.81, 7.14, 19.62], [3.67, 9.28, 19.37], [2.22, 6.43, 33.08], [0.02, 6.84, 33.45], [0.13, 6.79, 31.16], [2.33, 6.37, 30.9], [2.25, 6.4, 28.69], [0.03, 6.83, 28.9], [0.21, 6.74, 26.7], [2.45, 6.32, 26.36], [2.44, 6.34, 24.11], [0.25, 6.75, 24.46], [0.18, 6.7, 22.17], [2.36, 6.36, 21.73], [4.74, 8.1, 33.08], [2.54, 8.52, 33.45], [2.65, 8.47, 31.16], [4.85, 8.05, 30.9], [4.76, 8.08, 28.69], [2.54, 8.5, 28.9], [2.8, 8.4, 26.7], [4.93, 8.01, 26.36], [4.9, 8.0, 24.12], [2.64, 8.46, 24.41], [2.91, 8.45, 22.14], [5.14, 7.95, 21.85], [1.6, 2.24, 33.08], [-0.61, 2.66, 33.45], [-0.5, 2.6, 31.16], [-3.96, 9.72, 30.9], [1.62, 2.22, 28.69], [-0.6, 2.64, 28.9], [-0.33, 2.54, 26.7], [-3.76, 9.65, 26.5], [-4.01, 9.67, 24.31], [-0.45, 2.58, 24.46], [-0.44, 2.53, 22.24], [-3.82, 9.7, 22.24], [-1.55, 11.45, 33.08], [1.91, 4.33, 33.45], [2.02, 4.28, 31.16], [-1.44, 11.4, 30.9], [-1.53, 11.43, 28.69], [1.92, 4.31, 28.9], [2.04, 4.25, 26.68], [-1.43, 11.4, 26.42], [-1.28, 11.36, 24.21], [2.09, 4.22, 24.43], [2.09, 4.28, 22.24], [-1.42, 11.35, 21.98], [0.97, 13.13, 33.08], [4.42, 6.01, 33.45], [-1.13, 13.5, 31.16], [1.07, 13.07, 30.9], [0.99, 13.11, 28.69], [4.43, 5.99, 28.9], [-0.98, 13.46, 26.7], [1.21, 13.01, 26.41], [1.09, 13.04, 24.18], [-1.06, 13.46, 24.43], [-1.14, 13.42, 22.13], [1.17, 13.01, 21.98], [-2.18, 7.26, 33.08], [-4.38, 7.68, 33.45], [-4.27, 7.63, 31.16], [-2.07, 7.21, 30.9], [-2.15, 7.24, 28.69], [-4.37, 7.66, 28.9], [-4.24, 7.58, 26.69], [-2.02, 7.2, 26.39], [-1.96, 7.19, 24.15], [-4.22, 7.58, 24.45], [-4.02, 7.54, 22.2], [-1.92, 7.19, 21.83], [0.34, 8.94, 33.08], [-1.86, 9.36, 33.45], [-1.76, 9.31, 31.16], [0.44, 8.88, 30.9], [0.36, 8.92, 28.69], [-1.86, 9.34, 28.9], [-1.55, 9.27, 26.67], [0.66, 8.81, 26.49], [0.35, 8.86, 24.33], [-1.85, 9.32, 24.44], [-1.51, 9.27, 22.24], [0.67, 8.82, 22.26], [2.85, 10.61, 33.08], [0.65, 11.03, 33.45], [0.76, 10.98, 31.16], [2.96, 10.56, 30.9], [2.88, 10.59, 28.69], [0.66, 11.02, 28.9], [0.77, 10.94, 26.69], [3.07, 10.53, 26.47], [3.13, 10.52, 24.25], [0.93, 10.9, 24.46], [0.77, 10.97, 22.28], [2.96, 10.57, 22.1], [-0.29, 4.75, 33.08], [-2.49, 5.17, 33.45], [-2.38, 5.12, 31.16], [-0.18, 4.7, 30.9], [-0.27, 4.73, 28.69], [-2.49, 5.15, 28.9], [-2.26, 5.1, 26.7], [-0.12, 4.65, 26.4], [-0.17, 4.69, 24.19], [-2.37, 5.1, 24.45], [-2.23, 5.06, 22.2], [-0.07, 4.57, 21.95]], "relaxed_positions_A": [[-0.0, 13.38, 6.87], [-0.0, 7.97, 7.29], [1.89, 10.1, 7.59], [-3.77, 5.09, 8.97], [-1.89, 7.53, 9.48], [0.0, 9.97, 9.84], [0.0, 12.54, 11.19], [-3.77, 7.1, 11.86], [1.89, 9.3, 11.97], [-3.77, 5.78, 14.44], [1.89, 7.98, 14.54], [0.01, 10.09, 15.15], [0.03, 12.65, 16.55], [-0.07, 7.54, 16.96], [1.9, 10.04, 17.34], [-3.77, 5.05, 18.83], [0.03, 14.69, 19.65], [-0.02, 9.32, 19.46], [1.89, 5.84, 6.87], [-3.78, 7.97, 7.29], [-1.89, 10.1, 7.59], [3.77, 5.09, 8.97], [-0.0, 15.07, 9.48], [-3.77, 9.97, 9.84], [1.89, 5.0, 11.19], [3.77, 7.1, 11.86], [-1.89, 9.3, 11.97], [3.77, 5.78, 14.44], [-1.89, 7.98, 14.54], [1.89, 2.56, 15.17], [1.9, 5.12, 16.57], [-3.73, 7.54, 16.99], [-1.85, 10.07, 17.33], [-1.79, 12.58, 18.76], [1.74, 6.99, 19.42], [-3.73, 9.33, 19.39], [-1.89, 5.84, 6.87], [3.77, 7.97, 7.29], [-0.0, 2.56, 7.59], [0.0, 5.09, 8.97], [1.88, 7.53, 9.48], [3.77, 9.97, 9.84], [-1.89, 5.0, 11.19], [0.0, 7.1, 11.86], [0.0, 1.76, 11.97], [0.0, 5.78, 14.44], [0.0, 0.44, 14.54], [-1.89, 2.53, 15.15], [-1.95, 5.08, 16.54], [3.8, 7.54, 16.99], [-0.01, 2.43, 17.31], [-0.09, 4.95, 18.69], [-1.86, 7.06, 19.67], [3.67, 9.24, 19.45], [1.79, 6.08, 33.14], [-0.41, 6.5, 33.51], [-0.3, 6.45, 31.22], [1.9, 6.03, 30.96], [1.81, 6.06, 28.74], [-0.4, 6.49, 28.95], [0.0, 6.33, 26.77], [2.18, 5.92, 26.47], [2.13, 5.95, 24.24], [-0.08, 6.38, 24.48], [0.21, 6.31, 22.17], [2.15, 5.96, 21.27], [4.31, 7.76, 33.14], [2.1, 8.18, 33.51], [2.21, 8.13, 31.22], [4.41, 7.71, 30.96], [4.33, 7.74, 28.74], [2.11, 8.16, 28.95], [2.52, 8.01, 26.77], [4.7, 7.6, 26.44], [4.62, 7.63, 24.2], [2.38, 8.05, 24.49], [2.55, 7.97, 22.22], [4.89, 7.52, 21.9], [1.16, 1.9, 33.14], [-1.04, 2.31, 33.51], [-0.93, 2.26, 31.22], [-4.39, 9.38, 30.96], [1.19, 1.87, 28.74], [-1.03, 2.3, 28.95], [-0.62, 2.14, 26.8], [-4.1, 9.29, 26.56], [-4.27, 9.27, 24.36], [-0.63, 2.19, 24.54], [-0.72, 2.08, 22.28], [-4.12, 9.33, 22.32], [-1.98, 11.11, 33.14], [1.48, 3.99, 33.51], [1.58, 3.94, 31.22], [-1.88, 11.06, 30.96], [-1.96, 11.09, 28.74], [1.48, 3.97, 28.95], [1.91, 3.84, 26.77], [-1.58, 10.95, 26.49], [-1.47, 10.96, 24.25], [1.87, 3.81, 24.39], [1.86, 3.98, 22.23], [-1.71, 10.98, 22.01], [0.53, 12.79, 33.14], [3.99, 5.67, 33.51], [-1.56, 13.15, 31.22], [0.64, 12.73, 30.96], [0.56, 12.77, 28.74], [4.0, 5.65, 28.95], [-1.26, 13.05, 26.77], [0.93, 12.62, 26.49], [0.82, 12.64, 24.28], [-1.33, 13.08, 24.41], [-1.52, 13.1, 22.17], [0.95, 12.61, 22.08], [-2.61, 6.92, 33.14], [-4.81, 7.34, 33.51], [-4.7, 7.29, 31.22], [-2.5, 6.87, 30.96], [-2.59, 6.9, 28.74], [-4.81, 7.32, 28.95], [-4.4, 7.17, 26.77], [-2.23, 6.76, 26.44], [-2.26, 6.76, 24.22], [-4.52, 7.2, 24.48], [-4.15, 7.1, 22.25], [-2.0, 6.72, 21.83], [-0.1, 8.6, 33.14], [-2.3, 9.02, 33.51], [-2.19, 8.97, 31.22], [0.01, 8.54, 30.96], [-0.07, 8.58, 28.74], [-2.29, 9.0, 28.95], [-1.9, 8.85, 26.77], [0.3, 8.43, 26.55], [0.08, 8.47, 24.36], [-2.08, 8.9, 24.52], [-1.92, 8.88, 22.3], [0.37, 8.48, 22.3], [2.42, 10.27, 33.14], [0.22, 10.69, 33.51], [0.33, 10.64, 31.22], [2.53, 10.22, 30.96], [2.44, 10.25, 28.74], [0.22, 10.67, 28.95], [0.64, 10.53, 26.78], [2.82, 10.11, 26.54], [2.95, 10.07, 24.32], [0.73, 10.48, 24.49], [0.44, 10.61, 22.3], [2.68, 10.15, 22.23], [-0.72, 4.41, 33.14], [-2.93, 4.83, 33.51], [-2.82, 4.78, 31.22], [-0.62, 4.35, 30.96], [-0.7, 4.39, 28.74], [-2.92, 4.81, 28.95], [-2.5, 4.66, 26.77], [-0.32, 4.24, 26.48], [-0.42, 4.31, 24.23], [-2.64, 4.66, 24.48], [-2.38, 4.67, 22.3], [-0.29, 4.19, 21.95]], "largest_force_eV_per_A": 0.067}, "run_times": ["structure search with the learned potential PET-MAD and D3 (162 atoms): 259 s on 16 vCPUs (AMD EPYC).", "r²SCAN+rVV10 relaxation of a slab in our DFT code, 4 runs (54 to 162 atoms): 104 to 2,211 s each on 16 vCPUs (Intel Xeon).", "r²SCAN+rVV10 single point of a slab in our DFT code, 3 runs (54 to 162 atoms): 105 to 478 s each on 16 vCPUs (AMD EPYC, Intel Xeon)."]}